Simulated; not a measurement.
{"material": "Mo3CoB3", "space_group": "Cmcm (63)", "method": "Plane-wave PAW DFT in our DFT code, on a perfect, fully ordered crystal, which may really be disordered, or stable only at another pressure or temperature. The main method, r²SCAN, relaxed it at 0 K within its space group, and searched its primitive cell for a lower electronic or magnetic state. Its Fermi surface is in r²SCAN, PBEsol, LAK (the meta-GGA of Lebeda, Aschebrock and Kümmel), HSE06 and r²SCAN with spin–orbit coupling, all from that structure and any moments, with no further search. Spin–orbit coupling is left out unless it's named. The interpolated bands were cut into sheets at a row of energies, for a thermal mean at 295 K, and Chambers's formula was summed over the electrons' semiclassical orbits on them, without magnetic breakdown. Except in any section on phonons, the scattering isn't calculated. Every state is assumed to have either the same mean free path λ or the same relaxation time, whose size then cancels from the weak-field Hall coefficient. In r²SCAN, PBEsol, LAK, HSE06 and r²SCAN with spin–orbit coupling the sheets are the program's coarser ones, since the run with the usual ones failed. The Hall tensors for assumed scattering in r²SCAN, PBEsol, LAK, HSE06 and r²SCAN with spin–orbit coupling, at 295 K, and any bands' parts of them, come instead from further runs, in which our own code summed the weak-field limit of Chambers's formula over the sheets' triangles, with no orbits. Those sheets were cut at the usual accuracy.", "definitions": "The Hall tensor R is that of E = (R B) × J, and is negative for electrons. Its mean is a third of its trace. The Hall density is 1/|eR|, from that mean, and counts the carriers only for a single round pocket. ρλ is the resistivity times an equal path, and its mean is that of the mean conductivity. The Hall mobility is the size of the mean R over the mean resistivity, so in an anisotropic metal it mixes directions. It's left out where the anisotropy is extreme, or puts it above the mobility for every choice of axes. The ballistic conductance is per area of the named plane. x lies along a, y in the plane of a and b, and z at right angles to both.", "tests": "Our tests, as shares of a Hall tensor's largest component (or of 0.5e-10 m³/C, if that is more), for assumed scattering: in the main method, finer meshes and sheets moved about 4,000 metals' tensors at 0 K by a median 0.3%, about one in 100 by over 10%, and the worst by 56%. Our own sum over the triangles stands in for the orbits where the usual sheets failed, where ρλ differs over tenfold between directions, or where the tensors at 0 and 295 K lie very far apart. In PBEsol, VASP with BoltzTraP2 repeated 131 cells of up to 8 atoms within a median 2.5% for equal paths and 5% for equal times, though a tenth were over about 20% off, and the worst 73%. The finer settings moved the mean transverse magnetoresistance at 100 T nm by a median 0.3% of itself and up to 20%, where it's over 0.001%. HSE06's k-mesh is twice as coarse as the others', and neither it nor the phonons' meshes were tested.", "lab_check": "Our Hall coefficients missed their lab check, which was fixed beforehand for equal paths. In 15 nonmagnetic compounds at room temperature, two of them silicides and none an aluminide, the main method's differed from the measured ones by a median 59%, with one sign wrong, and 5 of 14 elements' signs were wrong too. For equal times the compounds' differed by 57%, with no sign wrong. With the phonons' own scattering they differed by 39%, with no sign wrong, in the 14 that gave a value. Most of the measurements are of films or were read off figures, and three doubtful ones were left out. Other studies of three of our worst misses, which we looked for only afterwards, differ from those used by up to tenfold and lie nearer to ours, so these figures may overstate our errors up to twofold.", "doubts": ["Some of these results are doubtful; see the notes after them."], "with_the_phonons'_scattering": "Its phonons weren't calculated, so its stability is unchecked too.", "Hall_coefficient_at_295_K_for_assumed_scattering_1e-10_m3_C": {"r²SCAN": {"equal_mean_free_paths": {"field along a": 0.926, "field along b": 0.274, "field along c": -2.79, "mean": -0.531}, "equal_relaxation_times": {"field along a": 4.09, "field along b": -0.814, "field along c": -5.4, "mean": -0.708}}, "PBEsol": {"equal_mean_free_paths": {"field along a": 1.53, "field along b": 0.425, "field along c": -1.66, "mean": 0.098}, "equal_relaxation_times": {"field along a": 3.63, "field along b": -0.78, "field along c": -5.78, "mean": -0.976}}, "LAK": {"equal_mean_free_paths": {"field along a": 0.931, "field along b": -0.211, "field along c": -2.85, "mean": -0.709}, "equal_relaxation_times": {"field along a": 4.31, "field along b": -1.05, "field along c": -3.51, "mean": -0.085}}, "HSE06": {"equal_mean_free_paths": {"field along a": 0.436, "field along b": -0.512, "field along c": -6.34, "mean": -2.14}, "equal_relaxation_times": {"field along a": 6.91, "field along b": -1.59, "field along c": -7.25, "mean": -0.646}}, "r²SCAN with spin–orbit coupling": {"equal_mean_free_paths": {"field along a": 1.64, "field along b": 0.455, "field along c": -1.58, "mean": 0.171}, "equal_relaxation_times": {"field along a": 4.95, "field along b": -0.633, "field along c": -5.03, "mean": -0.24}}}, "its_mean_for_equal_paths": {"sign": "The methods disagree on its sign.", "range_across_methods_1e-10_m3_C": 2.31, "as_percent_of_their_mean_size": 320.0, "equal_times_give_the_opposite_sign_in": ["PBEsol", "r²SCAN with spin–orbit coupling"]}, "from_that_mean": {"r²SCAN": {"sign": "as of electrons", "Hall_density_1e22_per_cm3": 11.8, "Hall_density_per_atom": 1.2, "Hall_mobility_for_each_nm_of_path_cm2_V_s": 0.34}, "LAK": {"sign": "as of electrons", "Hall_density_1e22_per_cm3": 8.8, "Hall_density_per_atom": 0.895, "Hall_mobility_for_each_nm_of_path_cm2_V_s": 0.456}, "HSE06": {"sign": "as of electrons", "Hall_density_1e22_per_cm3": 2.92, "Hall_density_per_atom": 0.297, "Hall_mobility_for_each_nm_of_path_cm2_V_s": 1.25}}, "by_band_in_r²SCAN_for_equal_paths": {"about": "The bands near the Fermi level, upwards in energy, but for those with next to no part. Two that a screw axis sticks together on a face of the zone count as one.", "bands": [{"percent_of_the_conductivity": 0.0, "part_of_the_mean_Hall_coefficient_1e-10_m3_C": 0.011}, {"percent_of_the_conductivity": 48.2, "part_of_the_mean_Hall_coefficient_1e-10_m3_C": 5.8}, {"percent_of_the_conductivity": 51.6, "part_of_the_mean_Hall_coefficient_1e-10_m3_C": -6.25}, {"percent_of_the_conductivity": 0.2, "part_of_the_mean_Hall_coefficient_1e-10_m3_C": -0.088}]}, "magnetoresistance": {"about": "The rise of the resistivity in a field, in % and to no finer than 0.001, for equal paths. It depends only on the field times the path. A mean is over fields and currents along x, y and z. These values have no lab check.", "transverse_mean": {"r²SCAN": {"100 T nm": 3.9, "1000 T nm": 83.0}, "PBEsol": {"100 T nm": 3.9, "1000 T nm": 83.0}, "LAK": {"100 T nm": 3.9, "1000 T nm": 81.0}, "HSE06": {"100 T nm": 4.2, "1000 T nm": 89.0}, "r²SCAN with spin–orbit coupling": {"100 T nm": 3.9, "1000 T nm": 86.0}}, "longitudinal_mean": {"r²SCAN": {"100 T nm": 1.9, "1000 T nm": 27.0}, "PBEsol": {"100 T nm": 1.9, "1000 T nm": 26.0}, "LAK": {"100 T nm": 2.0, "1000 T nm": 28.0}, "HSE06": {"100 T nm": 2.1, "1000 T nm": 32.0}, "r²SCAN with spin–orbit coupling": {"100 T nm": 1.6, "1000 T nm": 24.0}}, "in_r²SCAN_at_100_T_nm": {"field along x": {"current along x": 1.7, "current along y": 4.0, "current along z": 3.8}, "field along y": {"current along x": 3.5, "current along y": 2.1, "current along z": 5.1}, "field along z": {"current along x": 3.4, "current along y": 3.7, "current along z": 2.0}}}, "Fermi_surface": {"r²SCAN": {"rho_lambda_1e-16_ohm_m2": {"along a": 14.3, "along b": 22.1, "along c": 13.1, "mean": 15.6}, "mean_speed_1e5_m_s": 3.15, "ballistic_conductance_1e15_S_m2": {"(001)": 0.528, "(100)": 0.503, "(010)": 0.376, "(110)": 0.495, "(101)": 0.507, "(011)": 0.456, "(111)": 0.499}}, "PBEsol": {"rho_lambda_1e-16_ohm_m2": {"along a": 14.5, "along b": 21.3, "along c": 12.7, "mean": 15.4}, "mean_speed_1e5_m_s": 3.0, "ballistic_conductance_1e15_S_m2": {"(001)": 0.54, "(100)": 0.498, "(010)": 0.386, "(110)": 0.493, "(101)": 0.505, "(011)": 0.469, "(111)": 0.498}}, "LAK": {"rho_lambda_1e-16_ohm_m2": {"along a": 14.1, "along b": 21.9, "along c": 13.1, "mean": 15.5}, "mean_speed_1e5_m_s": 3.21, "ballistic_conductance_1e15_S_m2": {"(001)": 0.528, "(100)": 0.508, "(010)": 0.379, "(110)": 0.5, "(101)": 0.511, "(011)": 0.457, "(111)": 0.502}}, "HSE06": {"rho_lambda_1e-16_ohm_m2": {"along a": 15.2, "along b": 25.3, "along c": 14.4, "mean": 17.2}, "mean_speed_1e5_m_s": 3.92, "ballistic_conductance_1e15_S_m2": {"(001)": 0.477, "(100)": 0.466, "(010)": 0.332, "(110)": 0.455, "(101)": 0.468, "(011)": 0.408, "(111)": 0.458}}, "r²SCAN with spin–orbit coupling": {"rho_lambda_1e-16_ohm_m2": {"along a": 15.1, "along b": 22.5, "along c": 14.2, "mean": 16.5}, "mean_speed_1e5_m_s": 3.03, "ballistic_conductance_1e15_S_m2": {"(001)": 0.491, "(100)": 0.476, "(010)": 0.364, "(110)": 0.469, "(101)": 0.479, "(011)": 0.431, "(111)": 0.472}}}, "at_0_K": {"Hall_coefficient_1e-10_m3_C": {"r²SCAN": {"equal_mean_free_paths": {"field along a": -1.5, "field along b": -2.94, "field along c": -3.56, "mean": -2.67}, "equal_relaxation_times": {"field along a": 3.62, "field along b": -2.88, "field along c": -6.04, "mean": -1.77}}}, "largest_change_of_a_component_with_finer_meshes_and_sheets_in_r²SCAN": {"equal_mean_free_paths": {"1e-10_m3_C": 0.019, "percent_of_the_largest_component": 0.5}, "equal_relaxation_times": {"1e-10_m3_C": 0.005, "percent_of_the_largest_component": 0.1}}}, "copper_calculated_likewise": {"Hall_coefficient_at_295_K_1e-10_m3_C": {"with_the_phonons'_scattering": {"r²SCAN": -0.399, "PBEsol": -0.389, "RPBE": -0.477}, "equal_mean_free_paths": {"r²SCAN": -0.357, "PBEsol": -0.358, "LAK": -0.35, "HSE06": -0.375}, "equal_relaxation_times": {"r²SCAN": -0.452, "PBEsol": -0.453, "LAK": -0.444, "HSE06": -0.472}}, "transverse_magnetoresistance_at_100_T_nm_percent": {"r²SCAN": 0.027, "PBEsol": 0.027, "LAK": 0.027, "HSE06": 0.028}}, "structure_in_r²SCAN": {"conventional_cell": {"lengths_A": [3.1531, 8.4208, 10.7304], "angles_deg": [90.0, 90.0, 90.0]}, "primitive_vectors_A": [[1.5765, -4.2104, 0.0], [1.5765, 4.2104, 0.0], [0.0, 0.0, 10.7304]], "fractional_sites": [["Mo", 0.9994, 0.0006, 0.25], ["Mo", 0.0006, 0.9994, 0.75], ["Mo", 0.7121, 0.2879, 0.107], ["Mo", 0.2879, 0.7121, 0.607], ["Mo", 0.7121, 0.2879, 0.393], ["Mo", 0.2879, 0.7121, 0.893], ["Co", 0.0, 0.0, 0.0], ["Co", 0.0, 0.0, 0.5], ["B", 0.2936, 0.7064, 0.25], ["B", 0.7064, 0.2936, 0.75], ["B", 0.5853, 0.4147, 0.6027], ["B", 0.4147, 0.5853, 0.1027], ["B", 0.5853, 0.4147, 0.8973], ["B", 0.4147, 0.5853, 0.3973]]}, "notes_on_the_results": {"doubts": ["In HSE06 the program warned of a possible lower state, with a gap or unpaired spins, though true metals can get that warning too. None was searched for.", "For a field along at least one axis, the Hall coefficient's sign depends on the scattering.", "In r²SCAN its bands' parts of the mean Hall coefficient for equal paths nearly cancel, so unequal scattering could change even its sign."]}, "run_times": ["r²SCAN relaxation of the crystal, with a search for lower electronic states, in our DFT code (14 atoms): 398 s on 32 vCPUs (Intel Xeon).", "r²SCAN Fermi sheets at 295 K, with their orbits in a magnetic field, in our DFT code, in which at least one calculation stopped for want of memory: 267 s on 16 vCPUs (AMD EPYC 9755).", "r²SCAN Fermi sheets at 295 K, with their orbits in a magnetic field, in our DFT code (14 atoms): 73 s on 16 vCPUs (AMD EPYC).", "r²SCAN Fermi sheets at 0 K, with their orbits in a magnetic field, in our DFT code, 2 runs (14 atoms): 60 to 294 s each on 16 vCPUs (Intel Xeon).", "PBEsol Fermi sheets at 295 K, with their orbits in a magnetic field, in our DFT code, in which at least one calculation stopped for want of memory: 161 s on 16 vCPUs (AMD EPYC).", "PBEsol Fermi sheets at 295 K, with their orbits in a magnetic field, in our DFT code (14 atoms): 193 s on 16 vCPUs (Intel Xeon).", "LAK Fermi sheets at 295 K, with their orbits in a magnetic field, in our DFT code, in which at least one calculation stopped for want of memory: 157 s on 16 vCPUs (AMD EPYC).", "LAK Fermi sheets at 295 K, with their orbits in a magnetic field, in our DFT code (14 atoms): 121 s on 16 vCPUs (AMD EPYC 9755).", "HSE06 Fermi sheets at 295 K, with their orbits in a magnetic field, in our DFT code, in which at least one calculation stopped for want of memory: 258 s on 16 vCPUs (AMD EPYC).", "HSE06 Fermi sheets at 295 K, with their orbits in a magnetic field, in our DFT code (14 atoms): 160 s on 16 vCPUs (Intel Xeon).", "r²SCAN with spin–orbit coupling Fermi sheets at 295 K, with their orbits in a magnetic field, in our DFT code, in which at least one calculation stopped for want of memory: 905 s on 16 vCPUs (Intel Xeon).", "r²SCAN with spin–orbit coupling Fermi sheets at 295 K, with their orbits in a magnetic field, in our DFT code (14 atoms): 217 s on 16 vCPUs (AMD EPYC).", "r²SCAN Fermi sheets at 295 K, for the sum over their triangles, in our DFT code (14 atoms): 1,684 s on 16 vCPUs (Intel Xeon).", "PBEsol Fermi sheets at 295 K, for the sum over their triangles, in our DFT code (14 atoms): 672 s on 16 vCPUs (Intel Xeon).", "LAK Fermi sheets at 295 K, for the sum over their triangles, in our DFT code (14 atoms): 578 s on 16 vCPUs (AMD EPYC).", "HSE06 Fermi sheets at 295 K, for the sum over their triangles, in our DFT code (14 atoms): 1,863 s on 16 vCPUs (Intel Xeon).", "r²SCAN with spin–orbit coupling Fermi sheets at 295 K, for the sum over their triangles, in our DFT code, in which at least one calculation stopped for want of memory: 301 s on 16 vCPUs (Intel Xeon).", "r²SCAN with spin–orbit coupling Fermi sheets at 295 K, for the sum over their triangles, in our DFT code (14 atoms): 2,044 s on 32 vCPUs (Intel Xeon)."]}